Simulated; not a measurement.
{"formula": "Sc6BiSb3As2", "space_group": "C2/m", "property": "orbital make-up of the electronic states", "method": {"name": "r²SCAN, with Löwdin's projections of the states", "program": "our DFT code", "known_error": "In our tests on 61 crystals, our DFT code and VASP agreed within 0.05 eV on a centre and 1 point on a share nine times in ten, but another choice of orbitals often changes a share by 10 to 60% of itself, and typically moves a centre by 0.1 eV, or by 0.3 for an early metal's d and 0.7 for a metal's p."}, "notes": ["Our DFT code projects the states on free atoms' orbitals, made orthogonal by Löwdin's method, and our own script averages over energy, so counts and shares are approximate.", "A shell's centre is the mean energy of the middle 80% of its filled states, over all its element's atoms, and its marks are the means around their 10% and 90% points. Its count includes its share of the bonds, so a formally empty shell has one too.", "Energies are from the Fermi level, and states are counted down to −17 eV. A shell may have gaps between its marks, so its centre is a mean and needn't be a level. Weight in a distant band can pull a mark far out, and the centre too.", "Densities of states are of both spins, and are converged to about 5%, except beside narrow peaks and in dips. Those at the Fermi level are averaged over about 0.1 eV, so beside a steep edge they take in its tail.", "The rest of the states lies in shells that aren't named, such as most elements' outer s, or in no orbital, as between the atoms. Most metals' empty p shells aren't projected on, so their neighbours' counts and shares take in part of that weight.", "The d shell of Sc is wide enough to take in part of the neighbours' states, so its weight in the filled states and at the Fermi level can be too high.", "These states are calculated without spin–orbit coupling, which would split Bi 6p and Sb 5p."], "structure": {"cell": {"a": 17.773, "b": 4.061, "c": 8.202, "beta": 103.38}, "sites": [["Sc", "4i", 0.1723, 0, 0.5732], ["Sc", "4i", 0.1717, 0, 0.1012], ["Sc", "4i", 0.4918, 0, 0.7405], ["Bi", "2a", 0, 0, 0], ["Sb", "2c", 0, 0, 0.5], ["Sb", "4i", 0.3371, 0, 0.1682], ["As", "4i", 0.3313, 0, 0.6638]], "relaxed_in": "r²SCAN", "starting_structure": "a calculated one from the Alexandria database"}, "values": {"filled_shells": {"Sc 3d": {"electrons_per_atom": 1.8, "centre_eV": -2.28, "lower_mark_eV": null, "upper_mark_eV": -0.9}, "Bi 6s": {"electrons_per_atom": 1.7, "centre_eV": -11.08, "lower_mark_eV": -11.6, "upper_mark_eV": -9.6}, "Bi 6p": {"electrons_per_atom": 3.9, "centre_eV": -2.44, "lower_mark_eV": -4.2, "upper_mark_eV": -1.0}, "Sb 5s": {"electrons_per_atom": 1.6, "centre_eV": -9.33, "lower_mark_eV": -9.9, "upper_mark_eV": -7.9}, "Sb 5p": {"electrons_per_atom": 4.0, "centre_eV": -2.46, "lower_mark_eV": -4.1, "upper_mark_eV": -1.1}, "As 4s": {"electrons_per_atom": 1.6, "centre_eV": -10.93, "lower_mark_eV": -11.4, "upper_mark_eV": -9.9}, "As 4p": {"electrons_per_atom": 4.1, "centre_eV": -2.85, "lower_mark_eV": -4.2, "upper_mark_eV": -1.7}}, "states_at_the_fermi_level_per_eV_per_atom": 0.16, "mean_states_per_eV_per_atom_in_ranges_from_the_fermi_level": {"−1.5 to 0 eV": 0.38, "−0.3 to 0 eV": 0.14, "0 to 0.3 eV": 0.16, "0 to 1.5 eV": 0.48}, "shares_at_the_fermi_level_percent": {"Sc 3d": 67, "Sb 5p": 17, "Bi 6p": 7, "As 4p": 6, "the rest": 4}, "states_at_the_fermi_level_per_eV_per_atom_of_its_element": {"Sc 3d": 0.21, "Bi 6s": 0.001, "Bi 6p": 0.12, "Sb 5s": 0.001, "Sb 5p": 0.1, "As 4s": 0.001, "As 4p": 0.056}}, "ground_state": {"method": "r²SCAN", "program": "our DFT code", "energy_above_hull_meV_per_atom": 32, "magnetic_order": "none"}, "notes_on_the_results": {"notes": ["Part of Sc 3d lies far down, among the s bands, which pull its lower mark down to −6.5 eV, so that isn't given as a value.", "Within 1.5 eV of the Fermi level the density of states, per eV and atom and averaged over about 0.1 eV, is highest (1.11) at the upper end of that range. Within 1.5 eV of the Fermi level it is lowest (0.14) at −0.15 eV."]}, "run_times": {"this_property": ["Our DFT code, r²SCAN single point with density of states (12 atoms, 405 k-points, 2,601-point k-mesh for the density of states): 1.9 min on 16 vCPUs (AMD EPYC)."]}}